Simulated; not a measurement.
{"formula": "KCdI2Br", "space_group": "P2_1/m", "property": "relaxed structure and formation energy", "method": {"name": "r²SCAN+rVV10", "program": "our DFT code"}, "notes": ["The values with spin–orbit coupling rest on a further run, with no atom moved. All the others leave it out. In our tests on six compounds, our DFT code and VASP differed by 0.01 eV per atom on average in the coupling's effect on the formation energy.", "The hull is built from a list of measured and predicted phases of these elements, in the same method. Most of those were relaxed by a learned potential and then loosely by DFT, which in a few left the potential's cell as it was.", "A label such as I1 counts that element's sites, in the structure's order.", "The formation energy is relative to bcc K, hcp Cd, solid I₂ and solid Br₂.", "Our list of phases has no other structure of this formula, so none was compared.", "The gap of a halide in r²SCAN+rVV10 is typically 25 to 35% too narrow, by our tests.", "With spin–orbit coupling a gap in r²SCAN+rVV10 is usually too narrow, so it needn't be nearer the real one than the gap without."], "caution": "Some of these results are doubtful; see the notes after them.", "structure": {"cell": {"a": 10.181, "b": 4.443, "c": 8.358, "beta": 103.65}, "sites": [["K", "2e", 0.1529, 0.25, 0.2495], ["Cd", "2e", 0.3344, 0.25, 0.813], ["I", "2e", 0.6301, 0.25, 0.9065], ["I", "2e", 0.6766, 0.25, 0.4233], ["Br", "2e", 0.0764, 0.25, 0.827]], "relaxed_in": "r²SCAN+rVV10", "before_relaxation": {"source": "a calculated one from the Alexandria database", "space_group": "P2_1/m", "cell": {"a": 9.301, "b": 4.681, "c": 10.226, "beta": 101.13}, "sites": [["K", "2e", 0.1571, 0.25, 0.2181], ["Cd", "2e", 0.2931, 0.25, 0.7206], ["I", "2e", 0.5823, 0.25, 0.8429], ["I", "2e", 0.7842, 0.25, 0.4508], ["Br", "2e", 0.091, 0.25, 0.8693]]}}, "values": {"formation_energy_eV_per_atom": -1.181, "energy_above_hull_meV_per_atom": 38, "cohesive_energy_eV_per_atom": 2.51, "band_gap_eV": 3.03, "gap_is_direct": false, "least_direct_gap_eV": 3.19, "density_g_per_cm3": 4.39, "volume_Å3_per_atom": 36.74, "magnetic_order": "none", "formation_energy_with_spin_orbit_eV_per_atom": -1.17, "band_gap_with_spin_orbit_eV": 2.85, "least_direct_gap_with_spin_orbit_eV": 2.94, "dimensions_of_bonding": 3, "is_polar": false, "nearest_neighbours_Å": {"Cd–Br": 2.66, "Cd–I": 2.93, "K–Br": 3.18}, "neighbours": {"K": "3 Br (2 at 3.18 and 1 at 3.43 Å) and 4 I (2 at 3.59 and 2 at 3.63 Å)", "Cd": "1 Br at 2.66 Å and 5 I (1 at 2.93, 2 at 2.96 and 2 at 3.19 Å) [CdBrI₅ octahedron, angles 83 to 98°]", "I1": "3 Cd (1 at 2.93 and 2 at 3.19 Å) and 2 K at 3.59 Å", "I2": "2 Cd at 2.96 Å (97° apart) and 2 K at 3.63 Å", "Br": "1 Cd at 2.66 Å and 3 K (2 at 3.18 and 1 at 3.43 Å)"}, "lowest_mixture_of_other_formulas": [{"formula": "KCdI3", "space_group": "Pnma", "share_of_atoms": 0.667, "formation_energy_eV_per_atom": -1.106, "structure_is_by_analogy": true}, {"formula": "KCdBr3", "space_group": "Pnma", "share_of_atoms": 0.333, "formation_energy_eV_per_atom": -1.446, "structure_is_by_analogy": true}], "energy_above_that_mixture_meV_per_atom": 38}, "notes_on_the_results": {"notes": ["DFT reaches this structure both by itself and after a learned potential has taken the relaxation's first steps. No distortion of lower symmetry was looked for, except any that an order of spins or orbitals brings, so the crystal may be unstable against one.", "The crystal's relaxation moved far from the starting structure.", "Through its 5 I and 1 Br, Cd shares edges with 4 Cd. That count leaves out K.", "No moments survive from a start with parallel spins.", "The band gap is indirect, from a point near k = (0, 0.4, 0) to Γ. The least direct gap lies at Γ. Here k is in the reciprocal axes of the conventional cell."], "on_the_method": {"known_error": "On compounds with a large volume per atom in our tests, it missed measured formation enthalpies by 0.06 eV per atom and volumes by 1.7% on average. Its competing phases and elements may have used any of our builds. Put on one zero, their energies agreed within 0.13 meV per atom in nine of ten, but about one magnetic run in fifty ended in another state."}}, "run_times": {"relaxation_and_ground_state": ["The learned potential PET-MAD, first guess at the structure, which DFT may not use (10 atoms): 15 s on 4 vCPUs (AMD EPYC).", "Our DFT code, r²SCAN+rVV10 single point, 3 runs (10 atoms): from 15 s (18 k-points) to 24 s (24 k-points, spin-polarised) on 4 vCPUs (Intel Xeon), summing to 61 s.", "Our DFT code, r²SCAN+rVV10 relaxation, 3 runs (10 atoms): from 6 s (120 k-points, 2 steps) to 34 s (24 k-points, 16 steps) on 16 vCPUs, summing to 56 s.", "Our DFT code, r²SCAN+rVV10 relaxation, 2 runs (10 atoms): 13 s (18 k-points, 2 steps) and 49 s (16 k-points, 13 steps) on 4 vCPUs (Intel Xeon).", "Our DFT code, r²SCAN+rVV10 single point with band energies (10 atoms, 30 k-points, bands at 84 k-points): 10 s on 16 vCPUs (Intel Xeon).", "Our DFT code, r²SCAN+rVV10 single point with band energies (10 atoms, 30 k-points, bands at 13 k-points): 20 s on 4 vCPUs (Intel Xeon).", "Our DFT code, r²SCAN+rVV10+SOC single point with band energies, 2 runs (10 atoms, 18 k-points): 15 s (with a search for the band edges over many further k-points) and 17 s (bands at 13 k-points) on 16 vCPUs (Intel Xeon).", "Together these used 37 vCPU-minutes."]}}